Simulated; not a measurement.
{"formula": "Sr2Cu2CoO2S2", "space_group": "I4/mmm", "property": "surface energy and band edges", "of": {"face": "(1 0 1)", "terminations": ["S, with Cu at 0.29 Å beneath it as cut", "CoO, with S at 0.67 Å beneath it as cut"]}, "method": {"name": "r²SCAN on a slab", "program": "dft", "known_error": "Magnets with a gap are untested, and on ten faces of other crystals ionisation energies were on average 0.8 eV too low in r²SCAN and 0.4 eV off in HSE06, and up to 1.7 and 1.1 too low."}, "notes": ["The slab was started in the crystal's magnetic order, and no other was tried at the face.", "The band edges are the crystal's own, and leave out the face's states in the gap, which either side may hold.", "The moments are sizes, for each element's outermost atoms, however deep those lie. Each is within a sphere whose radius is about 0.4 of its atom's shortest bond, so a change in that bond at the face changes the value by that alone.", "The slab's two sides differ, so its energy and stress are their means, and any pair of numbers is in the order of the terminations.", "The slab's atoms weren't shaken in DFT, so any distortion that orders the orbitals at the face may have been missed. In our tests with a U on six faces whose ions have a choice of orbitals, shaking lowered two surface energies, by 12 and 23%.", "The slab is bare and stoichiometric. A learned potential (PET-OMat) chose its cut and starting positions, from which r²SCAN relaxed it, with its middle held. A reconstruction may have been missed.", "The remaining notes are on the crystal's structure and ground state.", "r²SCAN can choose the wrong magnetic order, or give one to a crystal that really has none.", "r²SCAN puts the magnetic metals Cr, Fe and Co too low in energy beside many of their compounds, so this crystal's energy above the hull may be too high."], "caution": "The crystal's structure or ground state is in some doubt; see the notes after the results.", "values": {"mean_surface_energy_J_per_m2": 0.88, "ionisation_energy_eV": [3.92, 4.67], "electron_affinity_eV": [2.56, 3.31], "filled_surface_states_above_valence_top_eV": 0.32, "mean_tensile_surface_stress_averaged_over_directions_N_per_m": 1.2, "outer_atoms_move_out_from_slab_middle_A": [{"S": -0.08}, {"O": -0.07, "Co": -0.14}], "moment_within_spheres_of_topmost_atoms_μB": [{"Co": 2.35}, {"Co": 2.35}], "their_moment_within_spheres_in_the_crystal_μB": [{"Co": 2.36}, {"Co": 2.36}]}, "structure": {"cell": {"a": 3.94, "c": 18.192}, "sites": [["Sr", "4e", 0, 0, 0.4076], ["Cu", "4d", 0, 0.5, 0.25], ["Co", "2a", 0, 0, 0], ["O", "4c", 0, 0.5, 0], ["S", "4e", 0, 0, 0.174]], "relaxed_in": "r²SCAN", "starting_structure": "a measured one from the Crystallography Open Database", "slab": {"atoms": 90, "thickness_A": 19.3, "surface_cell": {"a": 7.88, "b": 9.52, "gamma": 102.2}}}, "ground_state": {"method": "r²SCAN", "program": "dft", "energy_above_hull_meV_per_atom": 65, "magnetic_order": "antiferromagnetic"}, "notes_on_the_results": {"notes": ["A calculation of the band edges in HSE06 failed.", "The cut breaks 10.9 Sr–S (3.14 to 3.18 Å), 5.5 Cu–S (2.41 Å), 5.5 Sr–O (2.59 Å) and 2.7 Co–O (1.97 Å) bonds per nm², besides 5.5 Cu–Cu (2.76 to 2.81 Å) and 2.7 Co–S (3.17 Å) contacts, for the two new faces together.", "Another cut of this face gives 0.91 J/m², as the mean of its two sides.", "The remaining notes are on the crystal's structure and ground state.", "In its magnetic order, a distortion strains the crystal by up to 0.9%, which is averaged out in the structure that is given.", "Without a U, the gap in r²SCAN of a compound with moments on an open d shell can be several times too narrow."]}, "run_times": {"this_property": ["The learned potential PET-OMat, first guess at the structure, which DFT may not use (18 atoms): 11 s on 4 vCPUs (AMD EPYC).", "The learned potential PET-OMat, screening and relaxations of candidate slabs, 5 runs: from 66 s (at most 96 atoms, 1 face) to 4.1 min (at most 96 atoms, 10 faces) on 16 vCPUs (AMD EPYC), summing to 11 min.", "r²SCAN single point, 19 runs (spin-polarised): from 30 s (36 atoms, 9 k-points, cell with vacuum) to 26 min (108 atoms, 6 k-points, cell with vacuum) on 16 vCPUs (AMD EPYC), summing to 2.2 h.", "r²SCAN single point, 3 runs (18 atoms, spin-polarised): from 42 s (48 k-points) to 80 s (63 k-points) on 4 vCPUs (AMD EPYC), summing to 3.0 min.", "r²SCAN relaxation in a fixed cell, 10 runs (spin-polarised, cell with vacuum): from 38 s (36 atoms, 9 k-points, 4 steps) to 20 min (72 atoms, 6 k-points, 11 steps) on 16 vCPUs (AMD EPYC), summing to 84 min.", "r²SCAN single point with band energies, 5 runs (spin-polarised, cell with vacuum): from 3.4 min (54 atoms, 16 k-points, bands at 28 k-points) to 31 min (108 atoms, 12 k-points, bands at 17 k-points) on 16 vCPUs (AMD EPYC), summing to 75 min.", "r²SCAN single point with band energies (18 atoms, 24 k-points, bands at 1 k-point, spin-polarised): 21 s on 4 vCPUs (AMD EPYC).", "HSE06 single point with band energies (18 atoms, 24 k-points, bands at 2 k-points, spin-polarised): 56 s on 16 vCPUs (AMD EPYC).", "HSE06 single point, with its SCF unconverged, 4 runs (spin-polarised, cell with vacuum): from 8.7 min (54 atoms, 4 k-points) to 31 min (72 atoms, 6 k-points) on 32 vCPUs (AMD EPYC), summing to 78 min.", "HSE06 single point, with its SCF unconverged, 4 runs (spin-polarised, cell with vacuum): from 5.9 min (36 atoms, 9 k-points) to 28 min (54 atoms, 4 k-points) on 16 vCPUs (AMD EPYC), summing to 60 min.", "HSE06 single point (72 atoms, 4 k-points, spin-polarised, cell with vacuum): 14 min on 16 vCPUs (AMD EPYC).", "Together these used 142 vCPU-hours.", "These runs were for 5 cuts of its faces together."]}}